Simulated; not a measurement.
{"formula": "Cs2HgSn3Se8", "space_group": "P2_12_12_1", "property": "relaxed structure and ground state", "method": {"name": "PBE", "program": "VASP 6.6.1", "in_general": "The crystal is relaxed with density functional theory in VASP, a plane-wave PAW code, using PBE, a GGA functional, with spin. DFT starts from a learned potential's guess (PET-MAD or PET-OMat) where that lies near the starting structure, and from the starting structure too where the guess goes far. A few collinear magnetic orders are tried wherever a moment survives, and the relaxation keeps the starting symmetry unless such an order lowers it. All this is at 0 K, for perfectly ordered crystals, without zero-point energy, spin–orbit coupling, a Hubbard U or long-range dispersion forces. VASP gives the energies, forces and stresses, and our own optimiser moves the atoms and the cell, with the stress corrected for the finite cutoff."}, "values": {"volume_Å3_per_atom": 37.78, "density_g_per_cm3": 4.57, "formation_energy_eV_per_atom": -0.616, "band_gap_eV": 1.2, "least_direct_gap_eV": 1.2, "magnetic_order": "none"}, "structure": {"cell": {"a": 8.173, "b": 13.633, "c": 18.989}, "sites": [["Cs", "4a", 0.2362, 0.2072, 0.159], ["Cs", "4a", 0.2496, 0.1265, 0.5502], ["Hg", "4a", 0.0204, 1.0037, 0.3476], ["Sn", "4a", 0.0159, 0.4745, 0.6528], ["Sn", "4a", 0.2303, 0.438, 0.9838], ["Sn", "4a", 0.2341, 0.4491, 0.3215], ["Se", "4a", -0.0003, 0.1018, 0.951], ["Se", "4a", 0.004, 0.0964, 0.7407], ["Se", "4a", 0.0261, 0.8853, 0.2316], ["Se", "4a", 0.032, 0.8807, 0.4607], ["Se", "4a", 0.2318, 0.6315, 0.1575], ["Se", "4a", 0.2322, 0.6228, 0.9485], ["Se", "4a", 0.2329, 0.864, 0.8512], ["Se", "4a", 0.2372, 0.6332, 0.3575]], "relaxed_in": "PBE", "starting_structure": "a measured one from the Crystallography Open Database", "before_relaxation": {"space_group": "P2_12_12_1", "cell": {"a": 7.92, "b": 12.666, "c": 18.538}, "sites": [["Cs", "4a", 0.2402, 0.1832, 0.1584], ["Cs", "4a", 0.2488, 0.1242, 0.5498], ["Hg", "4a", 0.0189, 0.9973, 0.3472], ["Sn", "4a", 0.01, 0.4798, 0.6531], ["Sn", "4a", 0.2326, 0.4255, 0.9847], ["Sn", "4a", 0.2382, 0.4464, 0.3223], ["Se", "4a", 0.0059, 0.1164, 0.9496], ["Se", "4a", 0.0127, 0.1059, 0.7381], ["Se", "4a", 0.027, 0.8781, 0.2291], ["Se", "4a", 0.0354, 0.8682, 0.4592], ["Se", "4a", 0.2345, 0.6315, 0.1593], ["Se", "4a", 0.2362, 0.6218, 0.9526], ["Se", "4a", 0.2376, 0.8602, 0.8518], ["Se", "4a", 0.2431, 0.6429, 0.3557]]}}, "measured": ["Measured at an unlisted temperature: a = 7.920 Å, b = 12.666 Å and c = 18.538 Å (Morris et al., Chemistry of Materials, 2013; COD 4001815). The relaxed volume is 13.8% larger. In the measured cell, the relaxed fractional coordinates put the farthest atom 0.31 Å from its measured place. One Cs atom's nearest Cs in the measured crystal lies at 4.38 Å, and in the relaxed one those two lie 5.00 Å apart. Either the calculation or the measurement may be at fault, since published coordinates are often much less sure than the cell."], "notes_on_the_results": {"notes": ["Relaxed Cs₂HgSn₃Se₈: space group P2_12_12_1, 56 atoms in the primitive cell, 37.78 Å³ per atom, 4.57 g/cm³", "Neighbours: Cs1 has 8 Se at 3.78 to 4.43 Å [1 more Se at 4.63 Å]. Cs2 has 9 Se at 3.78 to 4.24 Å. Hg has 4 Se (1 at 2.70, 1 at 2.71 and 2 at 2.73 Å) [HgSe₄ tetrahedron, angles 98 to 117°]. Sn1, Sn2 and Sn3 have 4 Se at 2.51 to 2.63 Å [SnSe₄ tetrahedron, angles 97 to 117°]. Se1, Se2 and Se8 have 2 Sn at 2.58 to 2.63 Å (83 to 100° apart) and 2 Cs at 3.95 to 4.43 Å. Se3 and Se7 have 1 Sn at 2.51 to 2.53 Å, 1 Hg at 2.71 to 2.73 Å (Sn–Se–Hg 96 to 102°) and 2 Cs at 3.78 to 3.91 Å. Se4 has 1 Sn at 2.51 Å, 1 Hg at 2.73 Å (Sn–Se–Hg 96°) and 3 Cs (1 at 3.95, 1 at 4.16 and 1 at 4.38 Å). Se5 has 1 Sn at 2.52 Å, 1 Hg at 2.70 Å (Sn–Se–Hg 105°) and 1 Cs at 3.88 Å. Se6 has 2 Sn at 2.61 and 2.62 Å (83° apart) and 3 Cs (1 at 3.93, 1 at 3.94 and 1 at 4.24 Å). The shortest Sn–Sn distance is 3.46 Å and Hg–Sn 3.90 Å.", "Formation energy: −0.616 eV per atom, from bcc Cs (space group Im-3m), simple cubic Hg (space group Pm-3m, not its usual form), grey Sn (space group Fd-3m) and trigonal Se (space group P3_121).", "Magnetism: no moments survive from a start with parallel spins.", "Band gap (PBE): 1.20 eV, direct, at Γ. The valence bands are as high at a point near k = (0.4, 0.22, 0), to within 0.01 eV. Here k is in the reciprocal axes of the conventional cell."]}, "run_times": {"this_calculation": ["The learned potential PET-MAD, first guess at the structure, which DFT may not use (56 atoms): 12 s on 4 vCPUs (AMD EPYC).", "VASP, PBE single point (56 atoms, 4 k-points, spin-polarised, light settings): 17 min on 32 vCPUs (AMD EPYC).", "The learned potential PET-OMat, finite-difference Hessian to precondition DFT's relaxation, 3 runs (56 atoms): 19 to 27 s each on 4 vCPUs (AMD EPYC), summing to 68 s.", "VASP, PBE relaxation, 3 runs (56 atoms): from 43 min (4 k-points, 3 steps) to 94 min (4 k-points, 7 steps) on 32 vCPUs, summing to 3.1 h.", "VASP, PBE single point with band energies (56 atoms, 6 k-points, bands at 113 k-points): 4.4 h on 32 vCPUs (AMD EPYC).", "Together these used 250 vCPU-hours."]}}